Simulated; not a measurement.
{"formula": "Ca2MgAg3", "space_group": "P6_3/mmc", "property": "orbital make-up of the electronic states", "method": {"name": "r²SCAN, with Löwdin's projections of the states", "program": "our DFT code", "known_error": "In our tests on 61 crystals, our DFT code and VASP agreed within 0.05 eV on a centre and 1 point on a share nine times in ten, but another choice of orbitals often changes a share by 10 to 60% of itself, and typically moves a centre by 0.1 eV, or by 0.3 for an early metal's d and 0.7 for a metal's p."}, "notes": ["Our DFT code projects the states on free atoms' orbitals, made orthogonal by Löwdin's method, and our own script averages over energy, so counts and shares are approximate.", "A shell's centre is the mean energy of the middle 80% of its filled states, over all its element's atoms, and its marks are the means around their 10% and 90% points. Its count includes its share of the bonds, so a formally empty shell has one too.", "Energies are from the Fermi level, and states are counted down to −12 eV. A shell may have gaps between its marks, so its centre is a mean and needn't be a level. Weight in a distant band can pull a mark far out, and the centre too.", "Densities of states are of both spins, and are converged to about 5%, except beside narrow peaks and in dips. Those at the Fermi level are averaged over about 0.1 eV, so beside a steep edge they take in its tail.", "The empty d shell of Ca is projected on for the shares, and not for the counts.", "The d shell of Ca is wide enough to take in part of the neighbours' states, so its weight at the Fermi level can be too high."], "caution": "Some of these results are doubtful; see the notes after them.", "values": {"filled_shells": {"Ag 4d": {"electrons_per_atom": 9.9, "centre_eV": -4.99, "lower_mark_eV": -5.7, "upper_mark_eV": -4.3}}, "states_at_the_fermi_level_per_eV_per_atom": 0.59, "mean_states_per_eV_per_atom_in_ranges_from_the_fermi_level": {"−1.5 to 0 eV": 0.4, "−0.3 to 0 eV": 0.5, "0 to 0.3 eV": 0.54, "0 to 1.5 eV": 0.57}, "shares_at_the_fermi_level_percent": {"Ca 3d": 39, "Ag 4d": 3, "the rest": 58}, "states_at_the_fermi_level_per_eV_per_atom_of_its_element": {"Ca 3d": 0.68, "Ag 4d": 0.037}}, "structure": {"cell": {"a": 5.914, "c": 9.03}, "sites": [["Ca", "4f", "1/3", "2/3", 0.0596], ["Mg", "2a", 0, 0, 0], ["Ag", "6h", 0.83, 0.66, 0.25]], "relaxed_in": "r²SCAN", "starting_structure": "a calculated one from the Materials Project"}, "ground_state": {"method": "r²SCAN", "program": "our DFT code", "energy_above_hull_meV_per_atom": 26, "magnetic_order": "none"}, "notes_on_the_results": {"notes": ["Within 1.5 eV of the Fermi level the density of states, per eV and atom and averaged over about 0.1 eV, is highest (0.75) at the upper end of that range. Within 1.5 eV of the Fermi level it is lowest (0.29) at the lower end of that range.", "The rest of the states lies in shells that aren't named, such as most elements' outer s, or in no orbital, as between the atoms. At the Fermi level it is so large that the named shells are a poor description. Most metals' empty p shells aren't projected on, so their neighbours' counts and shares take in part of that weight."]}, "run_times": {"this_property": ["Our DFT code, r²SCAN single point with density of states, 2 runs (12 atoms, 196 k-points, 1,352-point k-mesh for the density of states): 20 s each on 16 vCPUs (AMD EPYC).", "Of these, the runs added for the analysis of the shells (methods run: r²SCAN) used 5.3 vCPU-minutes.", "Of these, the runs added for the analysis of the Fermi level (methods run: r²SCAN) used 5.3 vCPU-minutes.", "A calculation may also rest on runs that weren't added for it."]}}